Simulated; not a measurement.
{"formula": "HfTi2Ga4", "space_group": "I4/mmm", "property": "orbital make-up of the electronic states", "method": {"name": "r²SCAN, with Löwdin's projections of the states", "program": "our DFT code", "known_error": "In our tests on 61 crystals, our DFT code and VASP agreed within 0.05 eV on a centre and 1 point on a share nine times in ten, but another choice of orbitals often changes a share by 10 to 60% of itself, and typically moves a centre by 0.1 eV, or by 0.3 for an early metal's d and 0.7 for a metal's p."}, "notes": ["Our DFT code projects the states on free atoms' orbitals, made orthogonal by Löwdin's method, and our own script averages over energy, so counts and shares are approximate.", "A shell's centre is the mean energy of the middle 80% of its filled states, over all its element's atoms, and its marks are the means around their 10% and 90% points. Its count includes its share of the bonds, so a formally empty shell has one too.", "Energies are from the Fermi level, and states are counted down to −17 eV. A shell may have gaps between its marks, so its centre is a mean and needn't be a level. Weight in a distant band can pull a mark far out, and the centre too.", "Densities of states are of both spins, and are converged to about 5%, except beside narrow peaks and in dips. Those at the Fermi level are averaged over about 0.1 eV, so beside a steep edge they take in its tail.", "The rest of the states lies in shells that aren't named, such as most elements' outer s, or in no orbital, as between the atoms. Most metals' empty p shells aren't projected on, so their neighbours' counts and shares take in part of that weight.", "These states are calculated without spin–orbit coupling, which would split Hf 5d."], "structure": {"cell": {"a": 6.493, "c": 5.429}, "sites": [["Hf", "2a", 0, 0, 0], ["Ti", "4d", 0, 0.5, 0.25], ["Ga", "8h", 0.3045, 0.3045, 0]], "relaxed_in": "r²SCAN", "starting_structure": "a calculated one from the Alexandria database"}, "values": {"filled_shells": {"Hf 5d": {"electrons_per_atom": 3.0, "centre_eV": -1.95, "lower_mark_eV": -6.5, "upper_mark_eV": -0.3}, "Ti 3d": {"electrons_per_atom": 3.0, "centre_eV": -1.49, "lower_mark_eV": -4.7, "upper_mark_eV": -0.2}, "Ga 4s": {"electrons_per_atom": 1.0, "centre_eV": -6.97, "lower_mark_eV": -9.8, "upper_mark_eV": -3.0}, "Ga 4p": {"electrons_per_atom": 2.3, "centre_eV": -3.33, "lower_mark_eV": -7.8, "upper_mark_eV": -1.0}}, "states_at_the_fermi_level_per_eV_per_atom": 0.61, "mean_states_per_eV_per_atom_in_ranges_from_the_fermi_level": {"−1.5 to 0 eV": 0.65, "−0.3 to 0 eV": 0.66, "0 to 0.3 eV": 0.55, "0 to 1.5 eV": 0.47}, "shares_at_the_fermi_level_percent": {"Ti 3d": 63, "Hf 5d": 18, "Ga 4p": 15, "Ga 4s": 1, "the rest": 3}, "states_at_the_fermi_level_per_eV_per_atom_of_its_element": {"Hf 5d": 0.78, "Ti 3d": 1.34, "Ga 4s": 0.012, "Ga 4p": 0.16}}, "ground_state": {"method": "r²SCAN", "program": "our DFT code", "energy_above_hull_meV_per_atom": 8, "magnetic_order": "none"}, "notes_on_the_results": {"notes": ["Within 1.5 eV of the Fermi level the density of states, per eV and atom and averaged over about 0.1 eV, is highest (0.92) at the upper end of that range. Within 1.5 eV of the Fermi level it is lowest (0.20) at +0.60 eV."]}, "run_times": {"this_property": ["Our DFT code, r²SCAN single point with density of states (7 atoms, 9×9×9 k-mesh, 16×16×16 k-mesh for the density of states): 16 s on 16 vCPUs (AMD EPYC)."]}}